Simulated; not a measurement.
{"formula": "BaHfF6", "space_group": "Cmme", "property": "point defect", "of": {"defect": "La on Ba's site"}, "method": {"name": "HSE06 supercell at one k-point, with the atoms held where r²SCAN left them after a search in PBEsol, and corrected for its size", "program": "VASP 6.6.1, with our DFT code for the band gap and the permittivities, and pydefect 0.10.1 for the correction"}, "notes": ["Charges from +1 to −3 were calculated, in a supercell of 96 atoms whose images lie 10.9 Å apart. There, at one mean-value k-point, away from Γ, VASP relaxed 19 defect structures with PBEsol, and then, with r²SCAN, the best at each charge that the defect held. A relaxation stops, often at its first step in the second functional, once it is predicted to gain under 4 meV more in the first or 8 meV in the second, and that gain is counted. One that runs out of steps may have up to 50 meV left. The size correction (after Kumagai and Oba) uses a static permittivity of 8.2 to 13.3 by axis.", "Where La has a partly filled d or f shell, its levels are less sure, since its structures and spins come from semilocal functionals, and a hybrid too can misplace such a shell.", "Only the nearest neighbours are listed, so longer bonds may be left out.", "The remaining notes are on the crystal's structure and ground state.", "The gap of a halide in r²SCAN is typically 25 to 35% too narrow, by our tests.", "With spin–orbit coupling a gap in r²SCAN is usually too narrow, so it needn't be nearer the real one than the gap without."], "caution": "Some of these results are doubtful; see the notes after them.", "structure": {"cell": {"a": 7.578, "b": 11.487, "c": 5.459}, "sites": [["Ba", "4g", 0, 0.25, 0.4375], ["Hf", "4a", 0.25, 0, 0], ["F", "8m", 0, 0.0656, 0.1571], ["F", "16o", 0.1922, 0.1259, 0.7525]], "relaxed_in": "r²SCAN", "starting_structure": "a calculated one from the Materials Project"}, "values": {"host_band_gap_eV": 9.53, "stable_charges": null, "transition_levels": [{"charges": "+1/0", "above_valence_band_eV": null, "below_conduction_band_eV": null}, {"charges": "0/-1", "above_valence_band_eV": null, "below_conduction_band_eV": null}]}, "ground_state": {"method": "r²SCAN", "program": "our DFT code", "energy_above_hull_meV_per_atom": 9, "magnetic_order": "none"}, "notes_on_the_results": {"notes": ["VASP then ran HSE06 on three of the defect's structures and on the perfect cell, with the atoms held. Those are the states that were stable in r²SCAN or might become so, with any other spin that lay lowest in PBEsol but that neither of the two could hold, and the hybrid hasn't tested any other charge. The valence-band top is the perfect cell's highest level, moved by r²SCAN's step from its k-point to the true top, and the gap of 9.5 eV is HSE06's by our DFT code. These values leave out spin–orbit coupling, which narrows the ground state's gap by 0.13 eV.", "The study in r²SCAN has these doubts. At a charge of 0 the electron settles on La, whose empty 4f levels r²SCAN puts too low, so that charge's energy and levels aren't settled. Whether a charge more negative than 0 is stable isn't known, since that turns on an energy that this method can't give. The hybrid ran only on its structures, so a level beside a charge of 0 isn't settled here either.", "As the Fermi level rises through the gap, the defect's charge seems to go from +1 to 0, then −1. (+1/0) isn't settled, and came out 8.13 eV above the valence-band top and 1.40 eV below the conduction-band bottom. (0/−1) isn't settled, and came out 9.39 eV above the valence-band top and 0.13 eV below the conduction-band bottom.", "Counting from the valence-band top, the study from r²SCAN's energies, in the same gap, has (+1/0) at 8.04 eV; (0/−1) at 9.21 eV. Not all of that study's levels are settled.", "At a charge of +1, it has 10 F at 2.45 to 2.91 Å, where Ba had 10 F at 2.61 to 2.92 Å. At a charge of 0, with one unpaired electron and 74% of the atoms' spin on one La, it has 8 F at 2.50 to 2.77 Å, where Ba had 10 F at 2.61 to 2.92 Å (of which 2 F are now 3.23 Å away). At a charge of −1, it has 8 F at 2.50 to 2.80 Å, where Ba had 10 F at 2.61 to 2.92 Å (of which 2 F are now 3.31 Å away), and lies 0.3 Å off the site.", "HSE06 often makes so wide a gap too narrow, by a few tenths of an eV or, in the widest, by over 2 eV, so levels may lie further from one edge or both than is given, and one just inside the true gap may be missed.", "The remaining notes are on the crystal's structure and ground state.", "The crystal lies 9 meV per atom above another structure of this formula, one built by analogy with a form of BaZrF₆, in space group P2_1/c."], "on_the_method": {"known_error": "Twenty donors' levels were 0.13 eV from measured ones on average, but the eight deeper than 0.1 eV were 0.3 off and the worst 1.2."}}, "run_times": {"this_property": ["Our DFT code, r²SCAN single point (16 atoms, 48 k-points): 10 s on 4 vCPUs (AMD EPYC).", "Our DFT code, HSE06 single point with band energies (16 atoms, 36 k-points, bands at 4 k-points): 68 s on 16 vCPUs (AMD EPYC).", "Our DFT code, r²SCAN single point with band energies (16 atoms, 90 k-points, bands at 4 k-points): 14 s on 4 vCPUs (AMD EPYC).", "Our DFT code, r²SCAN DFPT Γ-point phonons, permittivity and Born charges with their ground state (16 atoms, 48 k-points, further k-points of its own for the field's response): 31 s on 16 vCPUs (AMD EPYC).", "pydefect, finite-size charge corrections, 21 runs: 2 to 4 s each on 4 vCPUs, summing to 49 s.", "Its runs, timed or not, include those on the perfect crystal, and the semilocal search for the defect's structures."]}}